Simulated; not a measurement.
{"step": "C2H6* → C2H5* + H*", "face": "W(110)", "about": "Part of a network of reactions for the thermal atomic layer deposition of W on itself. The slab was cut from the crystal at rev-vdW-DF2's lattice (a = 3.172 Å), and is 6.7 Å thick, with its lowest 50% of atoms held. In rev-vdW-DF2's tests of this slab with Cl, CO and an adatom, a finer k-mesh than the energies' moved an energy of adsorption by up to 0.04 eV (2.1%), a wider cell (where the site was the same) by 0.010 eV (0.5%), and more held layers by 0.02 eV (0.8%), where the percentages are of those energies' mean size.", "method": "Plane-wave PAW DFT in our DFT code. rev-vdW-DF2 made the structures and vibrations, from starts that learned potentials proposed, and r²SCAN+rVV10, optB88-vdW and RPBE are single points on those structures. optB88-vdW is close kin to rev-vdW-DF2, so their agreement shows little, and RPBE has no dispersion, so it binds large fragments too weakly. A star marks what is adsorbed. Each fragment is alone in its cell on a clean face, where a film that grows is crowded and rough. Energies are electronic, with no zero-point energy unless they say so. The slab is W64, with its lowest 32 atoms held, in a cell of 1.14 nm² by 27.5 Å, with a dipole correction. Its k-mesh is 3×3 for structures and 3×3 for energies, which are extrapolated from a Gaussian smearing of 0.2 eV. Each energy had a search for lower electronic states. rev-vdW-DF2's also tested for a magnet, and the other methods have spin only where it found one. Wavenumbers are with the slab held still, so by the reduced mass the stretch of a bond to one of its atoms is too low, by up to about half where that atom is much the lighter. Reactants and products are each at their lowest found, and apart, from runs that aren't among those timed here. Free molecules and solids were relaxed in rev-vdW-DF2 too, in cells and meshes of their own, and each method has one cutoff for them and the slab. Atoms count as bonded within 1.22 times the sum of their covalent radii plus 0.1 Å, and hollows of different stacking aren't told apart.", "search": "The learned potential PET-MAD began 18 scans and 40 guesses with the bonds half made, and refined the lowest, which it also tried at 24 other places. Another learned potential climbed from 32 copies of the lowest tops. DFT tried 4 of the lowest paths, and a lower one may exist. Moves between sites and conformers are taken to be faster than the step. One calculator jumped between all these structures, which is the likely cause of any warning on its trajectory's energy.", "known_errors": ["Against 15 barriers of small molecules on Ru, Rh, Ir and NiAl, derived from measurements (three are those of functionals that match molecular beams, one of them RPBE), the mean absolute error was 0.41 eV (46% of the mean size) in rev-vdW-DF2, 0.50 (55%) in r²SCAN+rVV10, 0.35 (39%) in optB88-vdW and 0.16 (18%) in RPBE. On average rev-vdW-DF2 put the 7 from the gas 0.56 eV (77%) too low, the 5 splittings on the surface 0.29 eV (31%) too low and the 3 recombinations 0.28 eV (22%) too high. In rev-vdW-DF2, 29 differences between them of over 0.2 eV (0.87 on average) were 58% off, and 86% had the right sign. So rev-vdW-DF2 missed our pass mark (0.2 eV and 25%, with differences under 50% off and 85% right in sign). RPBE met it. Trends between faces are barely tested. No measured case had a halogen, a precursor or a large ligand, or was on Mo or a silicide.", "A random 162 steps were searched again on PET-MAD alone, about three times as hard and from another seed. In rev-vdW-DF2 its top was over 0.1 eV lower (about 14% of a typical barrier) in 24, and that much higher in 11. Only 10 of the lower ones were converged saddles that lead to the products, and those were at most 0.5 eV lower.", "As a test of the program alone, VASP made r²SCAN+rVV10 single points on the same structures for 1099 steps of smaller fragments without spin. Its barriers differed from our DFT code's by a mean 0.004 eV (0.6% of their mean size), and by at most 0.03."], "outcome": "The top is a saddle that was converged on DFT's forces, with a negative curvature along its mode. DFT relaxations from its two sides gave the structures before and after it. Those could stop at 0.05 eV/Å, so either may be a shelf and no true minimum.", "top_above_the_reactants_eV": {"rev-vdW-DF2": 0.62, "r²SCAN+rVV10": 0.6, "optB88-vdW": 0.71, "RPBE": 0.85, "range": "0.25 eV, 36% of their mean size (0.11 eV without RPBE)"}, "top_above_the_free_molecule_eV": {"rev-vdW-DF2": 0.37, "r²SCAN+rVV10": 0.29, "optB88-vdW": 0.42, "RPBE": 1.06, "range": "0.77 eV, 144% of their mean size (0.13 eV without RPBE)", "signs": "agree"}, "reaction_energy_eV": {"rev-vdW-DF2": -0.8, "r²SCAN+rVV10": -1.1, "optB88-vdW": -0.59, "RPBE": -0.37, "range": "0.73 eV, 102% of their mean size (0.51 eV without RPBE)", "signs": "agree"}, "rates": {"about": "By transition-state theory, at kT/h over the highest in free energy of the top and the two sides, with no tunnelling, diffusion or count of equivalent paths. Where two fragments meet, a constant is per site, and is to be multiplied by both coverages. The adsorbate's atoms vibrate harmonically on a rigid slab, with imaginary modes and those under 50 cm⁻¹ raised to that, which understates the entropy of what is loosely bound.", "°C": [200, 300, 400], "forward": {"rev-vdW-DF2_zero_point_change_to_the_top_eV": -0.15, "rev-vdW-DF2_prefactor_over_the_top_at_300_°C_per_s": "3.1e+11", "log10_rate_constant_per_s": {"rev-vdW-DF2": [6.4, 7.3, 8.0], "r²SCAN+rVV10": [6.6, 7.5, 8.1], "optB88-vdW": [5.5, 6.5, 7.3], "RPBE": [3.9, 5.3, 6.2], "range": [2.7, 2.2, 1.9], "range_without_RPBE": [1.1, 1.0, 0.8]}}, "backward": {"rev-vdW-DF2_zero_point_change_to_the_top_eV": 0.01, "rev-vdW-DF2_prefactor_over_the_top_at_300_°C_per_s": "1.1e+14", "log10_rate_constant_per_s": {"rev-vdW-DF2": [-1.4, 1.4, 3.4], "r²SCAN+rVV10": [-4.3, -1.0, 1.3], "optB88-vdW": [0.0, 2.5, 4.3], "RPBE": [0.8, 3.2, 4.9], "range": [5.1, 4.2, 3.6], "range_without_RPBE": [4.3, 3.5, 3.0]}}, "from_the_gas": {"about": "Of an ideal gas that is trapped at every collision, and then either leaves or takes this step, on 15 sites a nm².", "collisions_per_site_and_s_at_10_Pa": [15000.0, 13000.0, 12000.0], "log10_chance_per_collision": {"rev-vdW-DF2": [-5.3, -4.8, -4.3], "r²SCAN+rVV10": [-4.4, -4.0, -3.7], "optB88-vdW": [-5.8, -5.2, -4.6], "RPBE": [-12.7, -10.8, -9.5], "range": [8.3, 6.8, 5.8], "range_without_RPBE": [1.4, 1.2, 0.9]}}}, "in_rev-vdW-DF2": {"apart": {"C2H6*": "no bond to the slab", "C2H5*": "C to 3 W; H to 1 W (×3); C to 1 W", "H*": "H to 3 W"}, "along_the_path": {"before": {"eV_against_the_top_on_the_structures_mesh": -0.62, "parting_C1–H2_Å": 1.12, "bonded": "no bond to the slab"}, "top": {"eV_against_the_top_on_the_structures_mesh": 0.0, "parting_C1–H2_Å": 1.53, "bonded": "C to 1 W; H to 2 W"}, "after": {"eV_against_the_top_on_the_structures_mesh": -1.31, "parting_C1–H2_Å": 2.82, "bonded": "C to 3 W; H to 3 W; H to 1 W (×2)"}}, "at_the_top": {"bonds_to_the_slab_Å": {"C1–W(s)": [2.4], "H2–W(s)": [1.82, 2.13]}, "own_bonds_Å": {"C1–H3": 1.1, "C1–H4": 1.1, "C1–C5": 1.52, "C5–H6": 1.11, "C5–H7": 1.1, "C5–H8": 1.1}, "bader_charge_e": -0.36, "bader_charges_e": {"C1": -0.23, "H2": -0.17, "H3": 0.02, "H4": 0.02, "C5": 0.02, "H6": -0.03, "H7": 0.0, "H8": 0.01}, "work_function_eV": {"clean": 5.02, "with_it": 4.63}, "d_band_centre_of_the_bonded_atoms_when_clean_eV": 0.0, "largest_move_of_a_slab_atom_Å": 0.14, "wavenumbers_cm-1": "1015i 58 81 148 200 253 320 470 677 851 945 1007 1108 1186 1348 1376 1404 1426 1683 2832 2895 2941 2980 2991", "structure_Å": "C1 0.00 0.00 2.53; H2 1.06 0.36 1.47; H3 -1.10 -0.08 2.51; H4 0.26 0.92 3.06; C5 0.64 -1.22 3.16; H6 0.34 -2.15 2.63; H7 1.74 -1.17 3.13; H8 0.32 -1.35 4.21; W(s) -0.17 0.16 0.14; W(s) 2.57 0.15 -0.02"}}, "notes": ["In RPBE the reactant lies above the free molecule at this structure, so that method's rates here mean little.", "No barrier was sought between the gas and its adsorbed state."], "run_times": ["a search for a fragment's poses with the learned potential PET-MAD, 2 runs (72 atoms): 142 to 153 s each on 16 vCPUs (Intel Xeon).", "a search for a step's saddles with the learned potential PET-MAD (72 atoms): 428 s on 16 vCPUs (AMD EPYC).", "rev-vdW-DF2 search for a saddle and its ends in our DFT code, with the learned potential PET-MAD choosing the steps, 2 runs (72 atoms): 2,858 to 3,582 s each on 16 vCPUs (Intel Xeon).", "rev-vdW-DF2 relaxation of a slab in our DFT code (64 atoms): 78 s on 16 vCPUs (Intel Xeon).", "rev-vdW-DF2 single point on a slab in our DFT code, with a search for lower electronic states, 3 runs (64 to 72 atoms): 57 to 633 s each on 16 vCPUs (AMD EPYC, Intel Xeon).", "r²SCAN+rVV10 single point on a slab in our DFT code, with a search for lower electronic states, 2 runs (64 to 72 atoms): 182 to 232 s each on 16 vCPUs (AMD EPYC, Intel Xeon).", "optB88-vdW single point on a slab in our DFT code, with a search for lower electronic states, 2 runs (64 to 72 atoms): 48 to 69 s each on 16 vCPUs (AMD EPYC, Intel Xeon).", "RPBE single point on a slab in our DFT code, with a search for lower electronic states, 2 runs (64 to 72 atoms): 58 to 70 s each on 16 vCPUs (AMD EPYC, Intel Xeon).", "searches for saddles and their ends with a learned potential, and not DFT (72 atoms): 15 s on one shared H100.", "rev-vdW-DF2 force constants of an adsorbate by finite differences in our DFT code, 2 runs (72 atoms): 1,119 to 1,169 s each on 16 vCPUs (AMD EPYC, Intel Xeon)."]}